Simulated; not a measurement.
{"formula": "CaNiGeSi", "space_group": "Cmcm", "property": "optical response and colour of a metal", "method": {"name": "r²SCAN", "program": "dft", "known_error": "In our tests on 21 metals, its reflectance near 633 nm missed the measured one by 4 percentage points in the median, but by 19 to 28 in copper, TiN and AuAl₂, and in an earlier test by 38 in VN."}, "notes": ["The spectrum is that of independent particles, without local fields or spin–orbit coupling. The free electrons' damping isn't calculated, but taken as 0.1 eV. The transitions between bands are smeared by 0.1 eV, and their lifetimes, which would smooth peaks and dips, are left out.", "A reflectance is a flat surface's at normal incidence, and the colour is that of its mirror reflection in daylight. They and ε are means over polarisations. The film is free-standing and has that mean ε, and the sunlight is AM1.5G. The sphere is far smaller than the wavelength, and a value for a range is a mean over photon energy. The dip is the lowest clear local minimum from 390 to 750 nm, and its place is only rough.", "The lowest plasmon is taken as the first energy at which ε₁ rises through zero with an ε₂ under 2, or under 5 if that zero is sharp. The strongest peak of energy loss can lie far higher. Over 8 eV ε₁ often grazes zero, so the plasmon can be many eV wide, and another zero could have counted. Its energy hasn't been tested against measurement."], "values": {"unscreened_plasma_energy_of_free_electrons_eV": 4.97, "least_unscreened_plasma_energy_over_polarisations_eV": 4.05, "polarisation_of_plasmon_and_onset": "along c", "lowest_plasmon_eV": 15.96, "interband_onset_eV": null, "reflectance_percent": {"450 nm": 41, "550 nm": 40, "633 nm": 42, "650 nm": 43}, "permittivity_at_633_nm": {"ε1": 0.35, "ε2": 10}, "dip_in_reflectance": {"wavelength_nm": 520, "reflectance_percent": 38}, "interband_ε2": {"0.5 eV": 34, "0.75 eV": 25, "1 eV": 22, "1.25 eV": 15, "1.5 eV": 12, "2 eV": 10, "3 eV": 11, "5 eV": 7.9}, "colour_CIELAB": {"L*": 69, "a*": 3, "b*": 0, "C*": 3}, "sunlight_absorbed_by_an_opaque_piece_percent": 45, "daylight_through_a_10_nm_film_percent": 40, "width_of_hyperbolic_range_eV": 0.0, "absorption_of_a_small_sphere_in_water_um2_per_um3": {"400 to 700 nm": 19, "700 to 1350 nm": 9.3}, "mean_interband_ε2_from_800_to_2500_nm": 21}, "structure": {"cell": {"a": 4.087, "b": 17.077, "c": 3.958}, "sites": [["Ca", "4c", 0, 0.11, 0.25], ["Ni", "4c", 0, 0.3188, 0.25], ["Ge", "4c", 0, 0.4568, 0.25], ["Si", "4c", 0, 0.7502, 0.25]], "relaxed_in": "r²SCAN", "starting_structure": "a guess, made by putting other elements into another crystal's structure, and relaxing or resizing it with learned potentials"}, "ground_state": {"method": "r²SCAN", "program": "dft", "energy_above_hull_meV_per_atom": 0, "magnetic_order": "none"}, "notes_on_the_results": {"notes": ["The free electrons' plasma energy is 4.97 eV (5.1 along a, 4.1 along b and 5.6 along c). The plasmon is given for light polarised along c, where the crystal conducts best. That polarisation's ε₁ first rises through zero at 1.94 eV, but with an ε₂ of 11 that is too damped to count as a plasmon. The lowest zero that is sharp, or has little loss, is the plasmon at 15.96 eV.", "For light polarised along c, the ε₂ of the transitions between bands is already over 1 at 0.3 eV, the lowest energy that is looked at, so no onset is given. A clear window, in which it stays under 1 just above the plasmon, is looked for only where the plasmon lies under 5 eV.", "At 633 nm, by axis, ε is 1.1 + 9.0i along a, −0.22 + 10i along b and 0.22 + 11i along c. Depending on the polarisation, it reflects 38% along a, 43% along b and 44% along c, a contrast of 6 points.", "The absorption of a small sphere of it in water has no strong, clear peak between 0.5 and 5 eV, but rises to 56 μm² per μm³ by 5 eV. The sphere's plasmon needs ε₁ near −3.5 and a small ε₂.", "From 3.52 eV to 5.37 eV, ε₁ is negative for one polarisation and positive for another, and that is the widest of several such stretches. But to count as hyperbolic it has to be larger in size than ε₂ in both, and no such range is 0.05 eV wide. Within that stretch it comes nearest at 4.17 eV, where ε is 2.7 + 9.4i along a, −3.5 + 12i along b and −2.3 + 10i along c."]}, "run_times": {"this_property": ["r²SCAN single point with independent-particle optics (8 atoms, 432 k-points, 62 empty bands, k·p interpolation between the k-points): 15 min on 4 vCPUs (AMD EPYC)."]}}